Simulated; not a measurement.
{"formula": "LaZn3As3", "space_group": "Pnma", "property": "phonon spectrum", "method": {"name": "harmonic phonons by finite displacements in r²SCAN", "program": "The DFT code for the forces and phonopy 4.13 for the interpolation, with our own scripts for the force constants and sums", "known_error": "In our tests of r²SCAN on insulators without moments, the highest optical frequency at Γ, without any longitudinal shift, was typically 1.3% from the measured one (91 crystals) and the entropy at 298 K 1.2% (62), with nine in ten within about 6 and 4%, but one soft polar mode was 30% too low."}, "notes": ["The force constants are from frozen waves at 8 distinct wavevectors, on a superlattice that is at least 8 Å across.", "The LO–TO splitting is from Born charges and ε∞ found by perturbation theory with r²SCAN.", "The optical frequencies at Γ are without the shift of the longitudinal modes.", "On a superlattice under 10 Å across the displacements may be off by 5% or more, since it has few of the long waves on which they rest.", "The sums over the modes are given whether or not the crystal survives to each temperature, and leave out anharmonicity and thermal expansion.", "An instability between the calculated wavevectors could be missed, as could a weak one to a uniform strain.", "The Debye temperature is that of a Debye spectrum with the same mean frequency, and can lie far from the usual one, which rests on the sound waves.", "The dispersion's lines are in the reciprocal axes of the conventional cell, and run from Γ up to the wave that doubles the primitive cell. A point with * is interpolated, which is least sure for the lowest branches, and can make a real mode imaginary. At ζ = 0 the longitudinal modes have their shift for that direction. On a superlattice under 10 Å across, a low mode with * can be off by half or more, as one was in our test of HfVGe.", "Wavevectors q are in the reciprocal axes of the conventional cell."], "caution": "The crystal's structure or ground state is in some doubt; see the notes after the results.", "values": {"has_imaginary_modes": false, "highest_frequency_cm-1": 243, "optical_frequencies_at_gamma_cm-1": [39, 40, 43, 46, 46, 50, 52, 52, 62, 65, 66, 67, 68, 71, 75, 75, 78, 79, 81, 82, 83, 84, 84, 87, 91, 96, 97, 97, 99, 99, 100, 103, 104, 107, 108, 111, 114, 116, 122, 125, 135, 136, 138, 139, 143, 163, 164, 166, 167, 168, 168, 173, 173, 174, 178, 180, 181, 188, 188, 196, 197, 198, 201, 202, 202, 204, 204, 204, 205, 206, 208, 209, 211, 216, 219, 223, 223, 224, 225, 231, 233], "highest_longitudinal_frequency_at_gamma_cm-1": 243, "frequencies_at_zone_boundary_cm-1": {"q = (1/2, 0, 0)": [27, 27, 28, 28, 44, 44, 47, 47, 49, 49, 57, 57, 62, 62, 64, 64, 74, 74, 77, 77, 82, 82, 82, 82, 84, 84, 84, 84, 94, 94, 97, 97, 99, 99, 107, 107, 115, 115, 118, 118, 120, 120, 129, 129, 135, 135, 142, 142, 163, 163, 167, 167, 171, 171, 174, 174, 179, 179, 182, 182, 188, 188, 196, 196, 198, 198, 202, 202, 204, 204, 206, 206, 208, 208, 212, 212, 224, 224, 224, 224, 226, 226, 231, 231], "q = (0, 0, 1/2)": [30, 30, 34, 34, 52, 52, 52, 52, 55, 55, 60, 60, 66, 66, 67, 67, 71, 71, 72, 72, 77, 77, 78, 78, 84, 84, 86, 86, 91, 91, 94, 94, 98, 98, 102, 102, 104, 104, 114, 114, 123, 123, 135, 135, 139, 139, 148, 148, 164, 164, 167, 167, 170, 170, 175, 175, 181, 181, 185, 185, 188, 188, 196, 196, 202, 202, 203, 203, 204, 204, 206, 206, 208, 208, 214, 214, 217, 217, 223, 223, 225, 225, 232, 232], "q = (1/2, 0, 1/2)": [40, 40, 41, 41, 44, 44, 45, 45, 59, 59, 65, 65, 66, 66, 71, 71, 72, 72, 75, 75, 77, 77, 80, 80, 82, 82, 85, 85, 87, 87, 91, 91, 95, 95, 98, 98, 108, 108, 116, 116, 121, 121, 135, 135, 143, 143, 148, 148, 166, 166, 167, 167, 170, 170, 177, 177, 177, 177, 182, 182, 188, 188, 195, 195, 200, 200, 202, 202, 204, 204, 205, 205, 211, 211, 211, 211, 224, 224, 224, 224, 226, 226, 230, 230], "q = (0, 1/2, 1/2)": [55, 55, 60, 60, 66, 66, 66, 66, 69, 69, 75, 75, 76, 76, 79, 79, 86, 86, 92, 92, 94, 94, 94, 94, 96, 96, 99, 99, 104, 104, 104, 104, 107, 107, 113, 113, 123, 123, 123, 123, 134, 134, 136, 136, 155, 155, 156, 156, 171, 171, 171, 171, 174, 174, 176, 176, 182, 182, 185, 185, 190, 190, 191, 191, 192, 192, 199, 199, 203, 203, 204, 204, 210, 210, 211, 211, 215, 215, 217, 217, 226, 226, 236, 236], "q = (0, 1/2, 0)": [56, 56, 58, 58, 64, 64, 68, 68, 69, 69, 73, 73, 78, 78, 80, 80, 83, 83, 86, 86, 90, 90, 92, 92, 93, 93, 99, 99, 108, 108, 108, 108, 116, 116, 117, 117, 124, 124, 126, 126, 134, 134, 140, 140, 147, 147, 152, 152, 168, 168, 173, 173, 174, 174, 177, 177, 182, 182, 185, 185, 190, 190, 191, 191, 193, 193, 199, 199, 201, 201, 204, 204, 210, 210, 211, 211, 215, 215, 216, 216, 226, 226, 236, 236], "q = (1/2, 1/2, 0)": [56, 56, 56, 56, 66, 66, 66, 66, 72, 72, 72, 72, 79, 79, 79, 79, 83, 83, 83, 83, 92, 92, 92, 92, 97, 97, 97, 97, 106, 106, 106, 106, 117, 117, 117, 117, 125, 125, 125, 125, 137, 137, 137, 137, 150, 150, 150, 150, 171, 171, 171, 171, 175, 175, 175, 175, 183, 183, 183, 183, 190, 190, 190, 190, 196, 196, 196, 196, 202, 202, 202, 202, 210, 210, 210, 210, 216, 216, 216, 216, 232, 232, 232, 232], "q = (1/2, 1/2, 1/2)": [57, 57, 57, 57, 66, 66, 66, 66, 71, 71, 71, 71, 79, 79, 79, 79, 89, 89, 89, 89, 95, 95, 95, 95, 97, 97, 97, 97, 104, 104, 104, 104, 109, 109, 109, 109, 123, 123, 123, 123, 136, 136, 136, 136, 155, 155, 155, 155, 172, 172, 172, 172, 176, 176, 176, 176, 183, 183, 183, 183, 190, 190, 190, 190, 195, 195, 195, 195, 202, 202, 202, 202, 211, 211, 211, 211, 216, 216, 216, 216, 232, 232, 232, 232]}, "dispersion_cm-1": {"(ζ, 0, 0)": {"ζ = 0": [0, 0, 0, 39, 41, 43, 46, 46, 50, 51, 52, 62, 65, 66, 68, 68, 71, 75, 75, 78, 79, 82, 83, 84, 84, 84, 87, 91, 96, 97, 97, 99, 99, 100, 104, 107, 107, 111, 111, 114, 117, 122, 134, 135, 136, 138, 139, 143, 163, 164, 166, 167, 167, 168, 173, 174, 178, 180, 181, 188, 188, 189, 196, 198, 198, 201, 202, 202, 204, 204, 204, 205, 207, 208, 209, 216, 219, 223, 223, 224, 225, 229, 231, 233], "ζ = 1/4*": [15, 15, 30, 35, 39, 43, 44, 46, 47, 50, 57, 57, 63, 65, 67, 71, 73, 74, 76, 79, 80, 80, 83, 83, 84, 85, 85, 87, 92, 95, 97, 97, 99, 100, 105, 107, 112, 112, 114, 117, 119, 121, 131, 133, 134, 137, 140, 143, 163, 164, 166, 167, 167, 171, 173, 175, 176, 180, 181, 186, 188, 188, 196, 197, 197, 199, 202, 202, 204, 204, 205, 207, 207, 208, 209, 214, 221, 223, 224, 224, 225, 229, 230, 232], "ζ = 1/2": [27, 27, 28, 28, 44, 44, 47, 47, 49, 49, 57, 57, 62, 62, 64, 64, 74, 74, 77, 77, 82, 82, 82, 82, 84, 84, 84, 84, 94, 94, 97, 97, 99, 99, 107, 107, 115, 115, 118, 118, 120, 120, 129, 129, 135, 135, 142, 142, 163, 163, 167, 167, 171, 171, 174, 174, 179, 179, 182, 182, 188, 188, 196, 196, 198, 198, 202, 202, 204, 204, 206, 206, 208, 208, 212, 212, 224, 224, 224, 224, 226, 226, 231, 231]}, "(0, ζ, 0)": {"ζ = 0": [0, 0, 0, 39, 40, 43, 46, 46, 50, 51, 52, 62, 65, 66, 67, 68, 71, 75, 75, 78, 79, 81, 82, 83, 84, 85, 87, 91, 97, 97, 99, 99, 100, 102, 103, 104, 107, 108, 111, 114, 116, 122, 125, 135, 136, 138, 139, 143, 163, 164, 166, 167, 168, 173, 173, 174, 176, 178, 180, 181, 188, 188, 196, 197, 198, 201, 202, 204, 204, 204, 205, 207, 208, 209, 211, 214, 216, 219, 223, 223, 225, 231, 233, 243], "ζ = 1/4*": [41, 50, 51, 55, 57, 60, 60, 64, 65, 70, 70, 70, 74, 75, 76, 78, 79, 82, 83, 83, 86, 86, 88, 89, 95, 95, 97, 100, 103, 103, 103, 106, 108, 114, 116, 116, 118, 118, 120, 122, 122, 123, 128, 129, 135, 135, 138, 146, 165, 165, 167, 168, 169, 171, 172, 174, 175, 177, 181, 182, 183, 189, 191, 196, 197, 198, 199, 200, 201, 205, 205, 206, 208, 209, 210, 214, 214, 219, 221, 224, 226, 229, 233, 241], "ζ = 1/2": [56, 56, 58, 58, 64, 64, 68, 68, 69, 69, 73, 73, 78, 78, 80, 80, 83, 83, 86, 86, 90, 90, 92, 92, 93, 93, 99, 99, 108, 108, 108, 108, 116, 116, 117, 117, 124, 124, 126, 126, 134, 134, 140, 140, 147, 147, 152, 152, 168, 168, 173, 173, 174, 174, 177, 177, 182, 182, 185, 185, 190, 190, 191, 191, 193, 193, 199, 199, 201, 201, 204, 204, 210, 210, 211, 211, 215, 215, 216, 216, 226, 226, 236, 236]}, "(0, 0, ζ)": {"ζ = 0": [0, 0, 0, 39, 40, 43, 46, 46, 50, 51, 52, 62, 65, 66, 67, 68, 71, 75, 75, 78, 79, 81, 82, 84, 84, 86, 87, 91, 96, 97, 97, 99, 100, 100, 103, 107, 107, 108, 114, 116, 119, 122, 125, 135, 136, 139, 139, 143, 163, 164, 166, 167, 167, 173, 173, 174, 178, 180, 181, 188, 188, 196, 197, 198, 198, 202, 202, 204, 204, 204, 205, 205, 207, 209, 211, 214, 216, 219, 223, 223, 224, 225, 232, 233], "ζ = 1/4*": [16, 19, 30, 41, 41, 46, 48, 52, 52, 52, 54, 62, 64, 65, 66, 70, 72, 74, 76, 76, 77, 81, 81, 82, 84, 87, 87, 88, 92, 93, 95, 98, 98, 100, 100, 103, 106, 107, 113, 113, 121, 127, 131, 131, 137, 139, 145, 146, 164, 165, 167, 167, 168, 172, 173, 177, 177, 180, 181, 188, 188, 192, 196, 197, 201, 202, 202, 204, 204, 204, 204, 206, 208, 208, 212, 214, 216, 218, 223, 223, 224, 225, 232, 233], "ζ = 1/2": [30, 30, 34, 34, 52, 52, 52, 52, 55, 55, 60, 60, 66, 66, 67, 67, 71, 71, 72, 72, 77, 77, 78, 78, 84, 84, 86, 86, 91, 91, 94, 94, 98, 98, 102, 102, 104, 104, 114, 114, 123, 123, 135, 135, 139, 139, 148, 148, 164, 164, 167, 167, 170, 170, 175, 175, 181, 181, 185, 185, 188, 188, 196, 196, 202, 202, 203, 203, 204, 204, 206, 206, 208, 208, 214, 214, 217, 217, 223, 223, 225, 225, 232, 232]}}, "density_of_states": {"bin_width_cm-1": 20, "percent_of_modes": [0, 1, 7, 13, 14, 11, 8, 3, 12, 11, 14, 6, 0]}, "mean_frequency_cm-1": 137, "mean_frequency_by_element_cm-1": {"La": 92, "Zn": 133, "As": 156}, "debye_temperature_of_the_mean_frequency_K": 263, "widest_gap_cm-1": 0, "zero_point_energy_meV_per_atom": 25.5, "vibrational_free_energy_meV_per_atom": {"50 K": 25, "100 K": 20, "200 K": -4, "298 K": -38, "600 K": -188, "1000 K": -446}, "vibrational_entropy_J_per_K_mol_atoms": {"50 K": 5.1, "100 K": 14.7, "200 K": 29.0, "298 K": 38.3, "600 K": 55.4, "1000 K": 68.1}, "isochoric_heat_capacity_J_per_K_mol_atoms": {"50 K": 9.5, "100 K": 17.9, "200 K": 22.8, "298 K": 23.9, "600 K": 24.7, "1000 K": 24.8}, "isochoric_specific_heat_at_298_K_J_per_g_K": 0.299, "mean_on_site_force_constant_N_per_m": {"La": 81, "Zn": 80, "As": 122}, "rms_displacement_along_one_axis_at_298_K_Å": {"La": 0.1, "Zn": 0.11, "As": 0.092}, "rms_displacement_along_one_axis_at_0_K_Å": {"La": 0.039, "Zn": 0.049, "As": 0.042}, "rms_displacement_by_axis_at_298_K_Å": {"La": {"a": 0.116, "b": 0.083, "c": 0.097}, "Zn": {"a": 0.112, "b": 0.104, "c": 0.114}, "As": {"a": 0.093, "b": 0.089, "c": 0.094}}}, "structure": {"cell": {"a": 12.613, "b": 4.1, "c": 11.563}, "sites": [["La", "4c", 0.1622, 0.25, 0.0602], ["Zn", "4c", 0.0511, 0.25, 0.7655], ["Zn", "4c", 0.2211, 0.25, 0.3485], ["Zn", "4c", 0.4339, 0.25, 0.9643], ["As", "4c", 0.138, 0.25, 0.5664], ["As", "4c", 0.3543, 0.25, 0.7634], ["As", "4c", 0.4139, 0.25, 0.382]], "relaxed_in": "r²SCAN", "starting_structure": "a measured one from the Crystallography Open Database"}, "ground_state": {"method": "r²SCAN", "program": "dft", "energy_above_hull_meV_per_atom": 0, "magnetic_order": "none"}, "notes_on_the_results": {"notes": ["The zone's boundary is listed only where a wave doubles the cell. The softest mode there has 37% of its kinetic energy on As, 36% on Zn and 27% on La, and moves the atoms mostly along c.", "The spectrum has no gap wider than 6 cm⁻¹.", "The remaining notes are on the crystal's structure and ground state.", "In r²SCAN, a gap as narrow as this crystal's is often half the real one, or less."]}, "run_times": {"this_property": ["r²SCAN single point, 115 runs: from 26 s (28 atoms, 96 k-points) to 3.5 min (56 atoms, 48 k-points) on 16 vCPUs, summing to 3.8 h.", "r²SCAN DFPT permittivity and Born charges with their ground state (28 atoms, 84 k-points, 336-point k-mesh for the density and further k-points of its own for the field's response): 4.8 min on 16 vCPUs (Intel Xeon).", "phonopy, phonon spectrum and thermal properties from given force constants (28 atoms): 5 s on 4 vCPUs (AMD EPYC).", "phonopy, phonon density of states from given force constants (28 atoms): 3 s on 4 vCPUs (AMD EPYC).", "phonopy, phonon dispersion from given force constants (28 atoms): 3 s on 4 vCPUs (AMD EPYC).", "Together these used 62 vCPU-hours."]}}